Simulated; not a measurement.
{"formula": "NbCoRh", "space_group": "Cmcm", "property": "relaxed structure and formation energy", "method": {"name": "r²SCAN", "program": "dft", "known_error": "On magnetic metals in our tests, it missed measured formation enthalpies by 0.08 eV per atom and volumes by 2% on average. Its competing phases and elements may have used any of our builds. Put on one zero, their energies agreed within 0.13 meV per atom in nine of ten, but about one magnetic run in fifty ended in another state."}, "notes": ["A learned potential took the relaxation's first steps, and DFT finished it. No distortion of lower symmetry was looked for, except any that an order of spins or orbitals brings, so the crystal may be unstable against one.", "The hull is built from a list of measured and predicted phases of these elements, in the same method. Most of those were relaxed by a learned potential and then loosely by DFT, which in a few left the potential's cell as it was.", "In our tests the cohesive energies of 22 transition metals missed by 0.4 eV per atom on average, and a compound carries its elements' errors in proportion.", "The states at the Fermi level are averaged over about 0.1 eV.", "The formation energy is relative to bcc Nb, ferromagnetic fcc Co (lower in r²SCAN than its usual form) and fcc Rh.", "Our list of phases has no other structure of this formula, so none was compared.", "r²SCAN puts the magnetic metals Cr, Fe and Co too low in energy beside many of their compounds, so one that has been made can seem unstable, most of all where that element is among its competing phases. In our tests, the formation energies of CoSb, Co₂P, Zr₂Co, HfCo₂, FeGe, FeSi and Cr₃Si lay about 0.1 to 0.2 eV per atom above measured ones, but those of Pt's alloys with Cr or Fe (CrPt₃, FePt, FePt₃ and Fe₃Pt) lay about as far below.", "r²SCAN can give a metal moments that are too large, or that the real one lacks, and can choose the wrong order."], "caution": "Some of these results are doubtful; see the notes after them.", "structure": {"cell": {"a": 3.741, "b": 11.636, "c": 3.835}, "sites": [["Nb", "4c", 0, 0.103, 0.25], ["Co", "4c", 0, 0.7508, 0.25], ["Rh", "4c", 0, 0.4127, 0.25]], "relaxed_in": "r²SCAN", "before_relaxation": {"source": "a calculated one from the Alexandria database", "space_group": "Cmcm", "cell": {"a": 3.771, "b": 11.71, "c": 3.85}, "sites": [["Nb", "4c", 0, 0.1038, 0.25], ["Co", "4c", 0, 0.7503, 0.25], ["Rh", "4c", 0, 0.4126, 0.25]]}}, "values": {"formation_energy_eV_per_atom": -0.24, "energy_above_hull_meV_per_atom": 75, "cohesive_energy_eV_per_atom": 5.77, "band_gap_eV": 0.0, "states_at_fermi_level_per_eV_per_atom": 0.78, "unenhanced_sommerfeld_coefficient_mJ_per_K2_per_mol_of_atoms": 1.85, "density_g_per_cm3": 10.13, "volume_Å3_per_atom": 13.91, "magnetic_order": "antiferromagnetic", "kind_of_order_is_decided_in_this_method": true, "net_moment_μB_per_formula_unit": 0.0, "dimensions_of_bonding": 3, "is_polar": false, "nearest_neighbours_Å": {"Nb–Co": 2.54, "Co–Rh": 2.65}, "neighbours": {"Nb": "4 Co (2 at 2.54 and 2 at 2.56 Å), 6 Rh (4 at 2.69 and 2 at 2.90 Å) and 2 Nb at 3.07 Å [cuboctahedron]", "Co": "4 Nb (2 at 2.54 and 2 at 2.56 Å), 4 Rh (2 at 2.65 and 2 at 2.70 Å) and 4 Co at 2.68 Å [cuboctahedron]", "Rh": "4 Co (2 at 2.65 and 2 at 2.70 Å), 6 Nb (4 at 2.69 and 2 at 2.90 Å) and 2 Rh at 2.79 Å [cuboctahedron]"}, "lowest_mixture_of_other_formulas": [{"formula": "NbCo", "space_group": "Pm-3m", "share_of_atoms": 0.444, "formation_energy_eV_per_atom": -0.127, "structure_is_from": "the Materials Project"}, {"formula": "NbRh3", "space_group": "P6_3/mmc", "share_of_atoms": 0.444, "formation_energy_eV_per_atom": -0.582, "structure_is_from": "the Materials Project"}, {"formula": "Co", "share_of_atoms": 0.111}], "energy_above_that_mixture_meV_per_atom": 75}, "notes_on_the_results": {"notes": ["In its magnetic order, a distortion shifts atoms by up to 0.02 Å, which is averaged out in the structure that is given."]}, "run_times": {"relaxation_and_ground_state": ["The learned potential PET-OMat, first guess at the structure, which DFT may not use (6 atoms): 10 s on 4 vCPUs (AMD EPYC).", "r²SCAN single point, 11 runs: from 7 s (6 atoms, 400 k-points, light settings) to 36 s (12 atoms, 200 k-points, spin-polarised, light settings) on 4 vCPUs (AMD EPYC), summing to 3.6 min.", "r²SCAN single point, 12 runs (spin-polarised): from 12 s (12 atoms, 240 k-points, light settings) to 31 s (12 atoms, 640 k-points) on 16 vCPUs, summing to 3.7 min.", "r²SCAN relaxation, 6 runs (spin-polarised): from 16 s (6 atoms, 480 k-points, 6 steps) to 36 s (12 atoms, 640 k-points, 5 steps) on 16 vCPUs (AMD EPYC), summing to 2.8 min.", "r²SCAN single point with band energies (12 atoms, 640 k-points, bands at 326 k-points, spin-polarised): 50 s on 16 vCPUs (AMD EPYC).", "Together these used 2.2 vCPU-hours."]}}